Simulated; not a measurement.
{"formula": "EuPb", "space_group": "P4/mmm", "property": "phonon-limited electrical resistivity", "method": {"name": "Harmonic phonons and their coupling to each spin's electrons by linear response in PBEsol, without spin–orbit coupling, and then the Boltzmann equation with the spins held in the ground state's order, whose result our own script scales to the converged plasma energies", "program": "dft", "known_error": "It leaves out magnons and disorder of the spins, and in our tests it gave 0.24 to 0.79 times the measured resistivities of seven magnets that are ordered at 300 K, and Fe's current a polarisation of 21%, against 77% measured in a film (arXiv:2412.20531), but no crystal in those tests has f electrons among its bands. Those tests had a wider smearing, of Methfessel and Paxton's kind, than this run, whose Gaussian of 0.05 eV we haven't tested against measurements."}, "notes": ["The mesh of phonons stands for a supercell 14 Å wide.", "The resistivity that is given without an axis is the inverse of the conductivity's mean over directions, any mean free path is a mean too, and each plasma energy a root mean square.", "Magnons and disorder of the spins are left out. They add to the resistivity and mix the two spins' currents, the more so the nearer the ordering temperature is, which isn't calculated here. PBEsol treats the f electrons of Eu as ordinary band electrons, which is wrong where they are nearly localised. Spin–orbit coupling, which mixes the spins, is left out too, and may matter with Pb.", "A magnet's phonons are interpolated plainly, with no correction from the mesh for the Fermi surface, which can put λ a fifth or more off.", "These numbers are for spins that are held in order, which can itself make directions differ. If the real crystal orders only below 300 K, or not at all, then at 300 K its current isn't polarised, and any disordered moments may scatter more than the phonons do.", "It's in PBEsol since we don't run r²SCAN's linear response on magnets.", "The remaining notes are on the crystal's structure and ground state.", "r²SCAN puts Eu's filled 4f levels too high, which narrows the gap of a compound of divalent Eu or closes it, and its volume can be 5% too small.", "r²SCAN can choose the wrong magnetic order in a metal."], "caution": "Some of these results are doubtful; see the notes after them.", "structure": {"cell": {"a": 3.668, "c": 4.643}, "sites": [["Eu", "1a", 0, 0, 0], ["Pb", "1d", 0.5, 0.5, 0.5]], "relaxed_in": "r²SCAN", "starting_structure": "a measured one from the Crystallography Open Database"}, "values": {"resistivity_300K_microohm_cm": 35, "resistivity_by_axis_300K_microohm_cm": {"a": 25, "c": 160}, "current_weighted_mean_free_path_300K_nm": 7.5, "size_of_the_currents_spin_polarisation_percent": 0, "carriers_by_spin": {"each": {"plasma_energy_eV": 2.6, "states_at_fermi_level_per_eV_per_atom": 0.41, "electron_phonon_coupling_lambda": 0.35, "transport_electron_phonon_coupling": 0.51}}}, "ground_state": {"method": "r²SCAN", "program": "dft", "energy_above_hull_meV_per_atom": 0, "magnetic_order": "antiferromagnetic"}, "notes_on_the_results": {"notes": ["The values aren't for the structure given, but for the one to which it relaxes again in PBEsol, where its volume is 5.7% smaller. The moments within its atoms' spheres are 1% below the ground state's.", "The two spins conduct alike along every direction, so the current isn't polarised.", "Any mean free path isn't scaled to the converged plasma energies, and its convergence wasn't checked. With an eighth of the points on the mesh for the Fermi surface, the resistivity differs by up to 30%. For a spin that carries much of the current, the density of states on the mesh for the Fermi surface is 4% above the converged one, so λ is probably about as much too high. There were 2 runs, in which the phonons' mesh, the k-points and the Fermi surface's mesh stood for supercells of the following widths. At 14, 41 and 82 Å, the Fermi surface wasn't well resolved. The run at 14, 41 and 109 Å gave this result. The phonons' own mesh wasn't refined. At q = (0, 0, 0.25), q = (0.5, 0, 0.25) and q = (0.5, 0.5, 0.25) in the reciprocal axes of the cell that is given, where a distortion would double the magnetic cell, the phonons are merely interpolated, so an instability there could be missed."]}, "run_times": {"this_property": ["PBEsol single point (4 atoms, 72 k-points, spin-polarised): 6 s on 4 vCPUs (AMD EPYC).", "PBEsol relaxation (4 atoms, 294 k-points, spin-polarised, 5 steps): 12 s on 4 vCPUs (AMD EPYC).", "PBEsol relaxation (4 atoms, 1,690 k-points, spin-polarised, 5 steps): 14 s on 16 vCPUs (AMD EPYC).", "PBEsol DFPT electron–phonon coupling with its ground state and Boltzmann resistivity, 2 runs (4 atoms, 432 k-points, 16-point q-mesh, spin-polarised): 10 min (3,456-point fine k- and q-mesh) and 21 min (8,192-point fine k- and q-mesh) on 16 vCPUs (Intel Xeon).", "Together these used 8.3 vCPU-hours."]}}